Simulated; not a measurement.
{"property": "hyperfine couplings of a paramagnetic defect, as ESR and ENDOR would see them", "host": "α-quartz SiO₂", "formula": "SiO2", "defect": "As on a site of Si next to Mg on a site of Si", "symbol": "As_Si–Mg_Si", "charge": 0, "spin_S": "1/2", "method": "Every coupling is calculated by DFT, and not measured, in the plane-wave PAW program VASP 6.6.1 (a patched build), with the tensors as in Szász, Hornos, Marsman and Gali (Phys. Rev. B 88, 075202). Each is under its method's name: the screened hybrid HSE06; DD-PBE0, an unscreened hybrid with a share of 1/ε∞ = 0.417 of exact exchange (with ε∞ from r²SCAN in our DFT code); the meta-GGA r²SCAN; or the GGA PBEsol. With less exact exchange a trapped carrier tends to spread further. The cell has 144 sites, on r²SCAN's lattice from our DFT code, with the Γ point alone, a cutoff of 405 eV and the PAW files As_GW, Mg_pv, O and Si_GW. The starting structure and the spin came from an earlier search over sites, shapes and spins, in r²SCAN and HSE06 in our DFT code. HSE06 relaxed it at that spin, aiming at forces under 0.05 eV/Å. Each method was then made self-consistent at that one structure and spin, from HSE06's orbitals. The contact term includes VASP's perturbative term for the core's polarisation at O, which VASP finds with a GGA's potential in every method. It leaves out the frozen core's polarisation at As, Mg and Si. The calculation is scalar-relativistic, with no spin–orbit coupling, and so has no g shift and no orbital term. It has no vibrations either. Nuclear spins, moments and abundances are from EasySpin's table, after Stone (IAEA INDC(NDS)-0658 and 0650).", "lab_check": "For nuclei other than transition-metal guests' own, the method passed its check against 73 measured couplings of 45 centres: HSE06's median error in a coupling's size was 7%, with 65 within 30%. DD-PBE0's was 7%, r²SCAN's 10% and PBEsol's 19%. HSE06's median error in 16 measured quadrupole couplings' sizes was 8%, and 58 of 71 centres had the point group of their source's model. Signs weren't checked, and many of the measured values were read from abstracts or from others' tables. Another 8 measured centres have no finished calculation.", "known_error": "In tests in HSE06 on a few centres, the largest coupling of the atom with the most spin changed by up to 7% in a cell twice as large (5 centres, in SiC, AlN, Si₃N₄ and HfO₂), by up to 3% with a higher cutoff and finer grids (9 centres), and by under 1% when relaxed further (10). In the first two of those tests, weaker couplings changed by up to 11% and 6%. All of those were at the Γ point. For five more centres in smaller cells of InGaZnO₄, In₂O₃ and ZnO, three of them at a mean-value point, the higher cutoff and finer grids changed none by over 4%. In narrower gaps the spin reaches further, and the errors are larger: for Se⁺ in Si, in PBEsol, 512 sites on a mesh changed the nearest Si's coupling by about 20%, and a weaker one by over a factor of two. Each PAW file was tested on a few small radicals or free ions, against all-electron X2C in PySCF in the same functional, with the coupling's operator by our own code. Each isotope below has VASP's error in a for the worst test with s-like spin, and for the worst with pure p or d spin, whose a comes from polarisation alone, where there was such a test. Those errors are percentages of the all-electron HSE06 value, and a positive one lies on the side away from zero. With p or d spin, much of r²SCAN's and PBEsol's difference from HSE06 in a is this error in the core's treatment, so b and the atoms' spins compare the functionals more fairly. The field gradients weren't tested in that way. Quadrupole couplings of B, Zn, Ga, Ge and In may be somewhat off. Searching 61 defects again, with three times the random moves, found a lower state at 7 of their 183 stable charges (4%).", "definitions": "Couplings are for H = S·A·I, with the state's whole spin S, and include the sign of the isotope's magnetic moment. The isotropic part a is the contact term. The axial part b is half of the dipolar principal value of largest size, so an axial tensor has a + 2b along its axis and a − b across it. At g = 2, 28.0 MHz splits a line by 1 mT. Vzz is the electric field gradient's principal value of largest size, and η is |Vxx − Vyy|/|Vzz|. In the methods other than HSE06, b and Vzz are from the principal values whose axes lie nearest to HSE06's. An atom's spin is the net spin, in electrons, of all the space that is nearer to it than to any other atom, so a vacancy's is shared among its neighbours. The parts by angular momentum are those within its PAW sphere, which misses much of a diffuse orbital and can take in some of a neighbour's. Places are in Å from the defect's middle. They and the axes are in the Cartesian frame of the primitive cell below. A small v is a vacancy.", "notes": ["DD-PBE0 gathers the spin more tightly, and has a force of 0.9 eV/Å at this structure. In a host that screens so weakly HSE06 can still spread a hole too far."], "structure_in_HSE06": {"in_words": "One Mg lies 0.37 Å from a 4-fold site of Si, with 4 O at 1.81 to 1.92 Å. One As lies on a 4-fold site of Si, with 4 O at 1.62 to 1.70 Å. Those two atoms are 3.14 Å apart.", "atoms_as_element_x_y_z_spin": ["Mg 1.24 0.30 -0.91 -0.01", "As -1.24 -0.30 0.91 0.00", "O 0.30 -0.60 0.50 0.00", "O -1.96 -1.73 1.44 0.00", "O -2.19 0.26 -0.38 0.00", "O -1.37 0.86 2.14 0.00", "O 0.42 1.79 -1.55 0.00", "O 3.06 0.17 -0.51 0.38", "O 1.54 -1.14 -2.11 0.57"]}, "spin_on_all_atoms_by_element": {"HSE06": {"As": 0.0, "Mg": -0.01, "O": 1.01, "Si": 0.0}, "DD-PBE0": {"As": 0.0, "Mg": -0.01, "O": 1.01, "Si": 0.0}, "r²SCAN": {"As": 0.0, "Mg": -0.01, "O": 1.01, "Si": 0.0}, "PBEsol": {"As": 0.0, "Mg": -0.01, "O": 1.0, "Si": 0.01}}, "isotopes": {"²⁵Mg": {"I": "5/2", "γ/2π_MHz/T": -2.608, "Q_barn": 0.199, "natural_abundance_percent": 10.0, "tests_on_radicals": {"with s-like spin": {"all_electron_a_in_HSE06_MHz": -177, "VASP's_error_percent": {"HSE06": 0, "r²SCAN": -6, "PBEsol": 0}}, "VASP's_error_in_b_in_HSE06_percent": 1}}, "⁷⁵As": {"I": "3/2", "γ/2π_MHz/T": 7.315, "Q_barn": 0.314, "natural_abundance_percent": 100.0, "tests_on_radicals": {"with s-like spin": {"all_electron_a_in_HSE06_MHz": 1127, "VASP's_error_percent": {"HSE06": 2, "r²SCAN": -3, "PBEsol": 3}}, "with pure p spin": {"all_electron_a_in_HSE06_MHz": -25.0, "VASP's_error_percent": {"HSE06": 43, "r²SCAN": 218, "PBEsol": -30}}, "VASP's_error_in_b_in_HSE06_percent": 1}}, "¹⁷O": {"I": "5/2", "γ/2π_MHz/T": -5.774, "Q_barn": -0.0256, "natural_abundance_percent": 0.038, "tests_on_radicals": {"with s-like spin": {"all_electron_a_in_HSE06_MHz": -275, "VASP's_error_percent": {"HSE06": 3, "r²SCAN": 15, "PBEsol": 6}}, "with pure p spin": {"all_electron_a_in_HSE06_MHz": -58.8, "VASP's_error_percent": {"HSE06": 5, "r²SCAN": 69, "PBEsol": 19}}, "VASP's_error_in_b_in_HSE06_percent": 2}}, "²⁹Si": {"I": "1/2", "γ/2π_MHz/T": -8.465, "natural_abundance_percent": 4.6832, "tests_on_radicals": {"with s-like spin": {"all_electron_a_in_HSE06_MHz": -416, "VASP's_error_percent": {"HSE06": 1, "r²SCAN": -5, "PBEsol": 2}}, "with pure p spin": {"all_electron_a_in_HSE06_MHz": -145, "VASP's_error_percent": {"HSE06": 3, "r²SCAN": -15, "PBEsol": 8}}, "VASP's_error_in_b_in_HSE06_percent": -1}}}, "about_the_shells": "No symmetry was imposed on the runs. The approximate point group has those of the crystal's operations that keep the nearby atoms within 0.07 Å (0.2 Å in a flexible network, if its bonds match), and the main spins and their couplings within 15%, in HSE06 or on a mesh if one was run. Spins and tensors are averaged over it, since the supercell and its k-point often have less symmetry than the defect. Where they split like nuclei by more than that, the group found is too low. A shell is the nuclei of one element that lie about as far from the defect's middle and whose principal values match within about 5% of the largest, by symmetry or by chance. Its values are their mean, and its place, neighbours and axis are those of one of them. Only the defect's own atoms, those with the most spin and the most strongly coupled are given, and none that lies nearly as close to the defect's image in the next cell. The values are for one frozen structure, whose spin can be gathered on fewer atoms than ESR finds. A real centre that hops or tunnels between like distortions shows their average, and one on another of the host's sites may differ.", "approximate_point_group": "C1", "shells": [{"nucleus": "²⁵Mg", "count": 1, "role": "the defect's own", "place_Å": "1.24 0.30 -0.91", "from_the_nearest_atom_with_the_most_spin_Å": 1.9, "neighbours": "4 O at 1.81 to 1.92 Å", "spin_on_each_atom": {"HSE06": -0.008, "DD-PBE0": -0.01, "r²SCAN": -0.007, "PBEsol": -0.005}, "spin_in_its_sphere_in_HSE06": {"s": -0.002, "p": -0.003, "d": -0.001}, "isotropic_a_MHz": {"HSE06": 4.59, "DD-PBE0": 5.28, "r²SCAN": 3.98, "PBEsol": 3.31}, "axial_b_MHz": {"HSE06": 0.16, "DD-PBE0": 0.15, "r²SCAN": 0.14, "PBEsol": 0.18}, "principal_values_in_HSE06_MHz": [4.91, 4.57, 4.29], "quadrupole_coupling_eQVzz/h_MHz": {"HSE06": -18.1, "DD-PBE0": -18.6, "r²SCAN": -17.9, "PBEsol": -16.8}, "η_in_HSE06": 0.46}, {"nucleus": "⁷⁵As", "count": 1, "role": "the defect's own", "place_Å": "-1.24 -0.30 0.91", "from_the_nearest_atom_with_the_most_spin_Å": 4.19, "neighbours": "4 O at 1.62 to 1.70 Å", "spin_on_each_atom": {"HSE06": 0.0, "DD-PBE0": 0.0, "r²SCAN": 0.0, "PBEsol": 0.0}, "isotropic_a_MHz": {"HSE06": -2.27, "DD-PBE0": -2.24, "r²SCAN": -2.59, "PBEsol": -2.39}, "axial_b_MHz": {"HSE06": 0.12, "DD-PBE0": 0.13, "r²SCAN": 0.11, "PBEsol": 0.11}, "principal_values_in_HSE06_MHz": [-2.41, -2.36, -2.03], "axis_of_b_in_HSE06": "-0.65 0.09 0.75", "quadrupole_coupling_eQVzz/h_MHz": {"HSE06": -91.9, "DD-PBE0": -99.1, "r²SCAN": -84.7, "PBEsol": -80.0}, "η_in_HSE06": 0.19}, {"nucleus": "¹⁷O", "count": 1, "role": "the one with the most spin in HSE06", "place_Å": "1.54 -1.14 -2.11", "neighbours": "1 Si at 1.61 Å and 1 Mg at 1.90 Å", "spin_on_each_atom": {"HSE06": 0.572, "DD-PBE0": 0.682, "r²SCAN": 0.526, "PBEsol": 0.467}, "spin_in_its_sphere_in_HSE06": {"s": 0.008, "p": 0.47}, "isotropic_a_MHz": {"HSE06": -34.5, "DD-PBE0": -50.3, "r²SCAN": -59.2, "PBEsol": -15.5}, "core's_part_of_a_in_HSE06_MHz": 74.5, "axial_b_MHz": {"HSE06": -89.0, "DD-PBE0": -106, "r²SCAN": -81.6, "PBEsol": -69.8}, "principal_values_in_HSE06_MHz": [-212, 55.3, 53.8], "axis_of_b_in_HSE06": "0.80 0.22 0.57", "quadrupole_coupling_eQVzz/h_MHz": {"HSE06": -9.45, "DD-PBE0": -11.8, "r²SCAN": -8.39, "PBEsol": -6.95}, "η_in_HSE06": 0.75}, {"nucleus": "¹⁷O", "count": 1, "place_Å": "3.06 0.17 -0.51", "from_the_nearest_atom_with_the_most_spin_Å": 2.57, "neighbours": "1 Si at 1.61 Å and 1 Mg at 1.87 Å", "spin_on_each_atom": {"HSE06": 0.382, "DD-PBE0": 0.299, "r²SCAN": 0.386, "PBEsol": 0.371}, "spin_in_its_sphere_in_HSE06": {"s": 0.008, "p": 0.32}, "isotropic_a_MHz": {"HSE06": -40.5, "DD-PBE0": -48.3, "r²SCAN": -55.7, "PBEsol": -22.6}, "core's_part_of_a_in_HSE06_MHz": 50.8, "axial_b_MHz": {"HSE06": -60.7, "DD-PBE0": -49.5, "r²SCAN": -60.5, "PBEsol": -55.8}, "principal_values_in_HSE06_MHz": [-162, 20.7, 19.7], "axis_of_b_in_HSE06": "0.24 0.84 0.48", "quadrupole_coupling_eQVzz/h_MHz": {"HSE06": -5.97, "DD-PBE0": -4.71, "r²SCAN": -5.89, "PBEsol": -5.31}, "η_in_HSE06": 0.83}, {"nucleus": "²⁹Si", "count": 1, "place_Å": "2.38 -2.33 -2.80", "from_the_nearest_atom_with_the_most_spin_Å": 1.61, "neighbours": "4 O at 1.61 Å", "spin_on_each_atom": {"HSE06": 0.0, "DD-PBE0": -0.001, "r²SCAN": -0.002, "PBEsol": 0.002}, "spin_in_its_sphere_in_HSE06": {"s": -0.003, "p": -0.004, "d": 0.003}, "isotropic_a_MHz": {"HSE06": 23.5, "DD-PBE0": 28.9, "r²SCAN": 23.6, "PBEsol": 19.2}, "axial_b_MHz": {"HSE06": 0.72, "DD-PBE0": 0.69, "r²SCAN": 0.66, "PBEsol": 0.83}, "principal_values_in_HSE06_MHz": [24.9, 23.4, 22.1]}, {"nucleus": "²⁹Si", "count": 1, "place_Å": "3.86 -0.40 0.77", "from_the_nearest_atom_with_the_most_spin_Å": 3.77, "neighbours": "4 O at 1.61 to 1.63 Å", "spin_on_each_atom": {"HSE06": 0.001, "DD-PBE0": 0.0, "r²SCAN": -0.001, "PBEsol": 0.002}, "spin_in_its_sphere_in_HSE06": {"s": -0.002, "p": -0.002, "d": 0.003}, "isotropic_a_MHz": {"HSE06": 15.1, "DD-PBE0": 12.6, "r²SCAN": 17.1, "PBEsol": 14.8}, "axial_b_MHz": {"HSE06": -1.3, "DD-PBE0": -1.18, "r²SCAN": -1.17, "PBEsol": -1.14}, "principal_values_in_HSE06_MHz": [16.4, 16.3, 12.5], "axis_of_b_in_HSE06": "-0.36 0.68 -0.64"}, {"nucleus": "¹⁷O", "count": 1, "place_Å": "1.34 -3.42 -3.38", "from_the_nearest_atom_with_the_most_spin_Å": 2.62, "neighbours": "2 Si at 1.61 to 1.62 Å", "spin_on_each_atom": {"HSE06": 0.015, "DD-PBE0": 0.013, "r²SCAN": 0.019, "PBEsol": 0.023}, "spin_in_its_sphere_in_HSE06": {"s": 0.001, "p": 0.013}, "isotropic_a_MHz": {"HSE06": -7.47, "DD-PBE0": -8.01, "r²SCAN": -8.91, "PBEsol": -7.53}, "core's_part_of_a_in_HSE06_MHz": 2.03, "axial_b_MHz": {"HSE06": -2.78, "DD-PBE0": -2.61, "r²SCAN": -3.51, "PBEsol": -3.82}, "principal_values_in_HSE06_MHz": [-13.0, -4.81, -4.56], "axis_of_b_in_HSE06": "-0.45 0.87 0.21", "quadrupole_coupling_eQVzz/h_MHz": {"HSE06": -5.29, "DD-PBE0": -5.46, "r²SCAN": -4.98, "PBEsol": -4.89}, "η_in_HSE06": 0.24}, {"nucleus": "¹⁷O", "count": 1, "place_Å": "3.85 0.73 1.94", "from_the_nearest_atom_with_the_most_spin_Å": 5.03, "neighbours": "2 Si at 1.61 to 1.63 Å", "spin_on_each_atom": {"HSE06": 0.023, "DD-PBE0": 0.013, "r²SCAN": 0.035, "PBEsol": 0.043}, "spin_in_its_sphere_in_HSE06": {"s": 0.001, "p": 0.021}, "isotropic_a_MHz": {"HSE06": -4.02, "DD-PBE0": -3.15, "r²SCAN": -6.28, "PBEsol": -3.5}, "core's_part_of_a_in_HSE06_MHz": 3.47, "axial_b_MHz": {"HSE06": -4.35, "DD-PBE0": -2.61, "r²SCAN": -6.24, "PBEsol": -7.21}, "principal_values_in_HSE06_MHz": [-12.7, 0.37, 0.28], "axis_of_b_in_HSE06": "0.33 -0.31 0.89", "quadrupole_coupling_eQVzz/h_MHz": {"HSE06": -5.3, "DD-PBE0": -5.45, "r²SCAN": -4.96, "PBEsol": -4.85}, "η_in_HSE06": 0.1}], "agreement_between_methods": {"about": "Each is against HSE06. The overlap is 1 − Σ|s − s′|/Σ(|s| + |s′|) over all atoms, and is 1 where their spins are the same. The counts and the mean are over the shells above that have a principal value of 5 MHz or more in HSE06, and the mean is of the changes' sizes, in the principal value whose axis lies nearest to that of HSE06's largest.", "DD-PBE0": {"overlap_of_the_atoms'_spins": 0.89, "shells_with_the_same_sign_of_a": "6 of 6", "same_strongest_shell": true, "mean_change_in_the_largest_principal_value_percent": 18}, "r²SCAN": {"overlap_of_the_atoms'_spins": 0.95, "shells_with_the_same_sign_of_a": "6 of 6", "same_strongest_shell": true, "mean_change_in_the_largest_principal_value_percent": 16}, "PBEsol": {"overlap_of_the_atoms'_spins": 0.89, "shells_with_the_same_sign_of_a": "6 of 6", "same_strongest_shell": true, "mean_change_in_the_largest_principal_value_percent": 20}}, "host_crystal": {"space_group": "P3_221", "primitive_cell_Å": ["4.9192 0.0000 0.0000", "-2.4596 4.2602 0.0000", "0.0000 0.0000 5.4160"], "supercell_matrix": [[-2, 1, 0], [-2, -3, 0], [2, 1, 2]], "nearest_image_Å": 13}, "run_times": ["a rough start in PBEsol or PBEsol+U, an HSE06 relaxation, and the couplings in HSE06 and then in the three other methods, in VASP (144 atoms): 8,757 s on 16 vCPUs (AMD EPYC)."]}